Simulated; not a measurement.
{"material": "amorphous SiO₂/largely crystalline HfO₂ with an oxide layer of 50% Ga and 50% Nb", "family": "dipole layers between amorphous silica and largely crystalline hafnia", "design": {"dopant": "Ga", "codopant": "Nb", "share": 50}, "added_cations_1e14_per_cm2": {"Ga": 3.63, "Nb": 3.63}, "method": "Learned potentials made this structure. NEP89 quenched the two films, and PET-MAD relaxed them, and then, with every mass set to 25 u, melted the middle of the stack at 5000 K, held it at 3200 K for 4.5 ps, cooled it to 1400 K in 9 ps and then to 100 K, and relaxed it. r²SCAN at 500 eV (PAW, Γ point, dipole correction) then relaxed it for up to 12 steps, towards 0.12 eV/Å. Atoms tagged 0 stayed where the potentials put them, and those tagged 2 moved as one body. The undoped stacks' and crystalline oxides' values were calculated beforehand in the DFT code, with the same PAW files. A threshold shift is the vacuum step of a blank, which is the same stack with a layer of HfO₂, less this stack's.", "check_against_measurements": "This method missed its check: for six elements, differences between mean shifts were 0.32 V off, where 0.25 was allowed and predicting no change gives 0.44. That supports a large change's direction, and not its size. The other quantities are unchecked. No measured shift was compared for Ga. No measured shift was compared for Nb.", "limits": "There is no silicon channel, gate metal or fixed charge, and the layer was put at the interface by hand. The potentials have no explicit long-range electrostatics. PET-MAD's energies favour large dipoles more than r²SCAN's do, so it probably exaggerates differences between layers. The slab's free faces can set its gap. The melt's height is fixed by an assumed volume for each oxide, which the added thickness mostly repeats.", "note": "This is one small glass. Its step scatters from glass to glass by 0.6 to 1.2 V, depending on the layer, so only the mean of many is a prediction. A state's shares are as the DFT code divides it among the atoms, and another division would give other shares.", "zero_of_the_shifts": "The blank only adds HfO₂ to HfO₂, which should shift nothing, yet its vacuum step lies 0.26 ± 0.05 V from that of the stack with no layer, for an unknown cause. So the zero of these shifts is unsure by about that much, and those from the blank were mostly more negative than the measured ones. This layer's mean shift is negative from the blank and positive from the stack with no layer, so the calculation doesn't show which way it moves a threshold.", "threshold_shift_of_all_cells_V": {"mean": -0.053, "standard_error": 0.07, "cells": 127, "mean_from_the_stack_with_no_layer": 0.209}, "r2SCAN": {"vacuum_step_hafnia_less_silica_eV": -1.215, "slab_gap_eV": 3.247, "highest_filled_state_shares": {"O": 0.95, "Si": 0.03, "Hf": 0.01, "Nb": 0.0, "Ga": 0.01}, "lowest_empty_state_shares": {"O": 0.32, "Si": 0.0, "Hf": 0.07, "Nb": 0.6, "Ga": 0.01}, "threshold_shift_V": -0.173, "largest_force_left_eV_per_angstrom": 0.059, "dopants": {"Ga": {"effective_coordination_number": 3.97, "oxygen_bond_angstrom": 1.859, "share_of_its_oxygens_on_Si": 0.44, "share_of_its_oxygens_on_Hf": 0.5}, "Nb": {"effective_coordination_number": 4.72, "oxygen_bond_angstrom": 1.938, "share_of_its_oxygens_on_Si": 0.22, "share_of_its_oxygens_on_Hf": 0.61}}, "Si_O_Si_bridges": 41, "oxygens_on_one_Si": 14, "O_O_bonds": 0}, "structure_from_the_learned_potentials": {"cell_angstrom": [10.5, 10.5, 29.0], "elements": "O O O Si O O Si Si O O O O O O Si O O Si Si O O O Si O O Si Si Si Si O O O Si Si O O O O O O O O O Si O Si O O O O O O Si Si Si O Si O Si O Si O O Si O Si Si O O O O O O O Hf O O O Hf O O O Hf O O O O Hf Hf Hf O Hf Hf Hf O Hf Hf O Hf O Hf Hf O O O Hf Hf O O O O O Hf O O O Hf O O O Hf Hf O Hf O Hf Hf O O O O O O O O O Hf O O O O O O O O Nb O O Ga O O Ga O Ga O O O O Nb Nb O O O O O O Ga Nb", "tags": "001010111011001110000110000011110101011110001100110011000111111100001100212122211211121222112121112111212212211112122212222121111112221122221212111111111111111111111111", "positions_angstrom": [[1.993, 1.491, 8.766], [4.124, 2.274, 7.37], [1.974, 7.502, 12.94], [9.264, 4.665, 5.845], [9.253, 0.794, 10.816], [5.684, 2.677, 5.338], [6.193, 10.28, 8.702], [3.784, 3.92, 11.143], [9.052, 1.623, 14.334], [8.797, 4.752, 7.4], [7.974, 8.47, 11.205], [0.803, 5.629, 9.394], [2.145, 7.383, 7.83], [10.11, 0.345, 8.522], [6.515, 5.409, 10.804], [2.643, 9.671, 11.724], [3.636, 3.391, 9.62], [0.971, 0.713, 7.759], [4.201, 2.12, 5.764], [4.209, 0.537, 5.402], [8.827, 8.846, 5.855], [3.774, 2.682, 12.203], [8.72, 1.029, 9.316], [0.707, 1.694, 6.476], [6.186, 9.282, 5.834], [2.077, 8.446, 6.597], [9.853, 7.606, 6.165], [4.667, 9.713, 6.222], [4.44, 2.426, 13.666], [5.551, 8.91, 12.375], [7.725, 5.592, 11.854], [7.009, 4.73, 9.38], [0.854, 7.152, 8.794], [9.088, 5.778, 12.727], [7.365, 2.613, 7.469], [5.262, 4.553, 11.335], [4.688, 10.034, 7.811], [4.226, 0.789, 14.044], [0.015, 9.138, 12.153], [1.155, 8.004, 10.186], [7.338, 0.229, 15.616], [10.065, 7.369, 7.791], [2.804, 2.816, 5.191], [7.881, 3.848, 8.387], [6.994, 1.006, 9.468], [8.658, 0.093, 14.654], [1.689, 9.894, 7.202], [1.978, 3.761, 7.468], [10.435, 5.582, 11.848], [5.955, 6.89, 10.58], [3.549, 8.567, 5.922], [7.71, 10.076, 7.858], [2.558, 7.562, 14.473], [1.015, 4.897, 10.846], [2.926, 2.761, 8.337], [8.186, 3.61, 5.172], [1.425, 3.113, 6.082], [5.856, 9.218, 9.805], [8.992, 8.708, 12.452], [8.229, 9.791, 13.35], [6.342, 8.383, 11.085], [9.085, 4.882, 14.075], [4.871, 9.665, 17.213], [1.468, 8.563, 11.715], [9.304, 6.249, 5.429], [7.235, 2.443, 5.847], [7.643, 9.903, 6.248], [7.726, 0.898, 5.556], [8.889, 2.76, 9.241], [0.739, 3.312, 10.802], [0.268, 4.088, 5.512], [0.856, 7.983, 5.613], [8.198, 4.834, 23.775], [10.021, 4.754, 20.255], [1.654, 3.081, 23.399], [3.507, 3.226, 14.738], [8.196, 1.335, 23.771], [0.182, 10.083, 22.014], [9.569, 8.332, 22.3], [2.956, 1.563, 16.984], [7.683, 3.109, 16.218], [0.18, 3.084, 22.012], [7.306, 4.988, 17.356], [9.489, 8.423, 20.173], [6.774, 0.885, 19.059], [2.905, 10.089, 21.816], [3.684, 4.962, 20.108], [1.655, 10.082, 23.401], [1.655, 6.581, 23.395], [6.905, 6.582, 23.403], [0.977, 4.564, 15.334], [6.681, 3.014, 20.032], [4.321, 8.334, 22.298], [10.052, 6.58, 19.334], [2.949, 8.334, 23.767], [8.63, 10.146, 19.48], [6.472, 6.777, 19.895], [6.505, 4.876, 20.477], [6.902, 3.082, 23.4], [0.658, 10.178, 18.604], [10.238, 3.161, 19.016], [2.09, 0.446, 19.923], [0.506, 1.333, 23.827], [3.284, 7.024, 17.79], [2.949, 4.832, 23.766], [9.568, 1.332, 22.3], [0.353, 0.531, 16.673], [5.758, 8.336, 23.828], [5.431, 3.081, 22.01], [6.907, 8.863, 19.484], [1.824, 2.449, 19.417], [9.599, 1.392, 20.16], [5.115, 9.883, 19.213], [2.907, 6.584, 21.812], [5.215, 3.137, 18.791], [5.433, 6.584, 22.013], [4.316, 1.332, 22.3], [0.508, 4.835, 23.825], [3.041, 9.572, 18.954], [8.156, 10.083, 21.817], [6.904, 10.082, 23.4], [9.567, 4.833, 22.3], [8.199, 8.332, 23.773], [7.92, 3.182, 13.983], [0.508, 8.33, 23.826], [1.708, 8.334, 17.698], [10.266, 6.032, 16.071], [9.88, 9.881, 15.412], [8.31, 6.083, 16.186], [1.468, 7.315, 19.546], [8.089, 6.299, 18.853], [8.155, 6.582, 21.817], [0.183, 6.582, 22.006], [5.757, 4.832, 23.825], [4.144, 1.013, 20.16], [5.726, 4.848, 16.041], [4.32, 4.832, 22.296], [5.755, 1.332, 23.826], [2.902, 3.078, 21.813], [2.948, 1.334, 23.776], [8.122, 3.323, 18.658], [8.153, 3.086, 21.816], [4.595, 7.984, 20.158], [5.435, 10.084, 22.007], [3.601, 6.377, 15.018], [3.854, 0.225, 16.061], [2.576, 4.998, 11.36], [9.11, 7.304, 13.282], [4.016, 9.684, 12.908], [0.352, 2.509, 17.212], [3.488, 8.935, 14.555], [9.692, 2.517, 11.151], [5.985, 2.792, 13.76], [3.42, 3.439, 19.052], [3.068, 4.263, 17.315], [8.386, 3.157, 12.129], [5.391, 1.499, 16.522], [1.372, 7.421, 15.596], [7.149, 1.494, 17.022], [4.209, 5.654, 16.667], [10.346, 7.56, 17.535], [8.883, 0.509, 17.654], [5.663, 6.145, 18.116], [1.24, 1.58, 15.013], [2.078, 9.853, 16.417], [10.363, 5.019, 17.825], [3.158, 6.689, 19.796], [1.922, 3.056, 15.801]]}, "structure_after_r2SCAN": {"cell_angstrom": [10.5, 10.5, 29.0], "elements": "O O O Si O O Si Si O O O O O O Si O O Si Si O O O Si O O Si Si Si Si O O O Si Si O O O O O O O O O Si O Si O O O O O O Si Si Si O Si O Si O Si O O Si O Si Si O O O O O O O Hf O O O Hf O O O Hf O O O O Hf Hf Hf O Hf Hf Hf O Hf Hf O Hf O Hf Hf O O O Hf Hf O O O O O Hf O O O Hf O O O Hf Hf O Hf O Hf Hf O O O O O O O O O Hf O O O O O O O O Nb O O Ga O O Ga O Ga O O O O Nb Nb O O O O O O Ga Nb", "tags": "001010111011001110000110000011110101011110001100110011000111111100001100212122211211121222112121112111212212211112122212222121111112221122221212111111111111111111111111", "positions_angstrom": [[1.993, 1.491, 8.766], [4.124, 2.274, 7.37], [1.749, 7.524, 12.81], [9.264, 4.665, 5.845], [9.204, 0.762, 10.795], [5.684, 2.677, 5.338], [6.178, 10.28, 8.704], [3.696, 3.95, 11.12], [8.691, 1.476, 14.685], [8.797, 4.752, 7.4], [7.787, 8.382, 11.283], [0.783, 5.65, 9.426], [2.145, 7.383, 7.83], [10.11, 0.345, 8.522], [6.408, 5.389, 10.736], [2.398, 9.769, 11.687], [3.598, 3.459, 9.591], [0.971, 0.713, 7.759], [4.201, 2.12, 5.764], [4.209, 0.537, 5.402], [8.827, 8.846, 5.855], [3.611, 2.695, 12.132], [8.695, 1.015, 9.294], [0.707, 1.694, 6.476], [6.186, 9.282, 5.834], [2.077, 8.446, 6.597], [9.853, 7.606, 6.165], [4.667, 9.713, 6.222], [4.196, 2.465, 13.626], [5.279, 8.873, 12.328], [7.646, 5.508, 11.758], [6.933, 4.724, 9.321], [0.854, 7.152, 8.794], [8.945, 5.71, 12.69], [7.365, 2.613, 7.469], [5.192, 4.528, 11.322], [4.688, 10.034, 7.811], [3.936, 0.834, 13.944], [-0.213, 9.143, 12.152], [1.003, 8.08, 10.136], [6.733, 0.161, 15.599], [10.065, 7.369, 7.791], [2.804, 2.816, 5.191], [7.881, 3.848, 8.387], [6.962, 1.01, 9.456], [8.13, -0.07, 14.807], [1.689, 9.894, 7.202], [1.978, 3.761, 7.468], [10.323, 5.507, 11.874], [5.814, 6.861, 10.552], [3.549, 8.567, 5.922], [7.71, 10.076, 7.858], [2.221, 7.632, 14.372], [0.955, 4.895, 10.866], [2.926, 2.761, 8.337], [8.186, 3.61, 5.172], [1.425, 3.113, 6.082], [5.821, 9.218, 9.798], [8.797, 8.67, 12.514], [7.953, 9.727, 13.385], [6.162, 8.35, 11.096], [8.8, 4.864, 14.071], [4.346, 9.825, 17.066], [1.253, 8.636, 11.661], [9.304, 6.249, 5.429], [7.235, 2.443, 5.847], [7.643, 9.903, 6.248], [7.726, 0.898, 5.556], [8.862, 2.768, 9.264], [0.716, 3.308, 10.786], [0.268, 4.088, 5.512], [0.856, 7.983, 5.613], [7.576, 4.999, 23.584], [9.502, 4.903, 20.009], [1.032, 3.246, 23.208], [3.19, 3.27, 14.633], [7.574, 1.5, 23.579], [-0.439, 10.248, 21.822], [8.947, 8.497, 22.109], [2.483, 1.705, 16.885], [7.273, 3.282, 16.086], [-0.441, 3.249, 21.82], [6.959, 5.244, 17.128], [8.919, 8.588, 19.971], [6.191, 1.036, 18.842], [2.284, 10.254, 21.624], [3.087, 5.13, 19.932], [1.033, 10.247, 23.21], [1.033, 6.746, 23.203], [6.284, 6.747, 23.211], [0.629, 4.752, 15.23], [6.054, 3.204, 19.871], [3.699, 8.499, 22.106], [9.489, 6.755, 19.125], [2.327, 8.499, 23.576], [8.044, 10.312, 19.287], [5.888, 6.959, 19.715], [5.929, 5.06, 20.308], [6.28, 3.247, 23.208], [0.098, 10.342, 18.344], [9.582, 3.304, 18.752], [1.466, 0.575, 19.697], [-0.116, 1.498, 23.636], [2.737, 7.145, 17.617], [2.327, 4.997, 23.574], [8.947, 1.497, 22.108], [-0.169, 0.731, 16.388], [5.136, 8.501, 23.636], [4.809, 3.246, 21.818], [6.319, 9.048, 19.363], [1.203, 2.572, 19.271], [8.994, 1.539, 19.987], [4.523, 10.062, 19.068], [2.286, 6.749, 21.62], [4.562, 3.249, 18.699], [4.811, 6.749, 21.821], [3.694, 1.497, 22.108], [-0.114, 5.0, 23.634], [2.474, 9.722, 18.751], [7.535, 10.248, 21.625], [6.282, 10.248, 23.208], [8.945, 4.998, 22.109], [7.577, 8.497, 23.582], [7.704, 3.098, 13.99], [-0.114, 8.495, 23.634], [1.188, 8.482, 17.449], [9.73, 6.2, 15.773], [9.336, 9.698, 15.575], [7.757, 6.403, 15.866], [0.893, 7.503, 19.353], [7.529, 6.56, 18.681], [7.534, 6.748, 21.626], [-0.439, 6.747, 21.814], [5.135, 4.997, 23.633], [3.53, 1.166, 19.988], [5.276, 4.921, 15.956], [3.698, 4.997, 22.104], [5.133, 1.497, 23.634], [2.28, 3.243, 21.621], [2.326, 1.499, 23.584], [7.496, 3.446, 18.507], [7.531, 3.251, 21.624], [3.998, 8.148, 19.974], [4.813, 10.248, 21.815], [3.227, 6.446, 14.907], [3.352, 0.368, 15.919], [2.511, 5.041, 11.371], [8.995, 7.232, 13.31], [3.776, 9.718, 12.861], [-0.079, 2.704, 17.01], [3.129, 9.013, 14.481], [9.692, 2.472, 11.141], [5.765, 2.79, 13.699], [2.786, 3.558, 18.939], [2.54, 4.381, 17.192], [8.432, 3.013, 12.234], [4.907, 1.695, 16.329], [0.96, 7.552, 15.405], [6.637, 1.662, 16.882], [3.774, 5.735, 16.582], [9.875, 7.591, 17.319], [8.367, 0.785, 17.506], [5.164, 6.316, 17.935], [0.865, 1.732, 14.82], [1.555, 10.033, 16.186], [9.414, 5.091, 17.488], [2.573, 6.854, 19.586], [1.537, 3.214, 15.663]]}, "run_times": ["melt and quench of 2 cells with the learned potential PET-MAD, 64 runs (168 atoms): 3,096 to 5,842 s each on 4 vCPUs (AMD EPYC, Intel Xeon).", "r²SCAN relaxation, 127 runs (168 atoms): 116 to 860 s each on 16 vCPUs (AMD EPYC, Intel Xeon).", "HSE06 single point, 4 runs (168 atoms): 423 to 811 s each on 16 vCPUs (AMD EPYC, Intel Xeon)."]}